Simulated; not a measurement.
{"formula": "Y2Fe14B", "space_group": "P4_2/mnm", "property": "sound speeds, the Debye temperature, and rough estimates of the thermal conductivity", "method": {"name": "Christoffel's equation for sound, starting from the crystal as relaxed in PBE", "program": "dft", "run_in": "PBE", "by_quantity": ["Debye temperature, longitudinal speed of sound, transverse speed of sound: PBE, from the elastic constants"], "in_general": "The elastic constants, from strained cells in the ground state's own method, give the speeds and the Debye temperature. Cahill's model gives the conductivity of a glass, and Slack's formula a rough one for the crystal, with no scattering calculated and the anharmonicity guessed from Poisson's ratio. In our test on 51 measured crystals, with r²SCAN's elastic constants, Slack's was typically off by a factor of 2.6, either way. The ground state's own program gives the stresses. Our own scripts fit the elastic constants to them, and apply the published formulas."}, "values": {"longitudinal_sound_speed_of_a_polycrystal_in_km/s": 5.76, "shear_sound_speed_of_a_polycrystal_in_km/s": 3.19, "Debye_mean_of_the_sound_speeds_in_km/s": 3.55, "highest_sound_speed_in_any_direction_in_km/s": 5.93, "lowest_sound_speed_in_any_direction_in_km/s": 2.93, "acoustic_impedance_of_a_polycrystal_in_MRayl": 41.0, "Debye_temperature_from_the_elastic_constants_in_K": 446, "least_lattice_thermal_conductivity_at_300_K_by_Cahill's_model_in_W/(m_K)": 1.04, "lattice_thermal_conductivity_at_300_K_by_Slack's_formula_in_W/(m_K)": null}, "structure": {"cell": {"a": 8.713, "c": 11.912}, "sites": [["Y", "4f", 0.1434, 0.1434, 0], ["Y", "4g", 0.2668, 0.7332, 0], ["Fe", "4c", 0, 0.5, 0], ["Fe", "4e", 0, 0, 0.3845], ["Fe", "8j", 0.183, 0.183, 0.254], ["Fe", "8j", 0.4027, 0.4027, 0.2989], ["Fe", "16k", 0.037, 0.6411, 0.1748], ["Fe", "16k", 0.0662, 0.7246, 0.3735], ["B", "4f", 0.3751, 0.3751, 0]], "relaxed_in": "PBE", "starting_structure": "a measured one from the Crystallography Open Database"}, "notes_on_the_results": {"notes": ["Sound, from the elastic constants by the DFT code's PBE: in a polycrystal 5.76 km/s lengthwise and 3.19 in shear, from a bulk modulus of 140 GPa, a shear modulus of 72.4 GPa and a density of 7.13 g/cm³. Its acoustic impedance is 41.0 MRayl.", "The three waves' speeds in km/s are 5.93, 3.16 and 2.93 along a; 5.78, 3.16 and 3.16 along c. Over all directions they range from 2.93 to 5.93.", "Debye temperature: 446 K, from a mean speed of 3.55 km/s, which is over the single crystal's directions and weights the slowest waves most.", "Cahill's model gives 1.04 W/(m K) at 300 K for the conductivity that its lattice would have as a glass, which is roughly the least that it could have.", "In PBE it is a metal, whose electrons carry and scatter heat, so Slack's estimate is left out."]}, "run_times": {"this_calculation": ["PBE relaxation in a fixed cell for the elastic constants, 4 runs (68 atoms, 144 k-points, spin-polarised): from 33 min (6 steps) to 1.8 h (7 steps) on 32 vCPUs, summing to 4.5 h.", "PBE relaxation in a fixed cell for the elastic constants (68 atoms, 144 k-points, spin-polarised, 4 steps): 31 min on 16 vCPUs (AMD EPYC).", "Together these used 154 vCPU-hours."]}}